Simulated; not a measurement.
{"step": "SiH2N(C(CH3)(NCH3))(CH3)* → SiHN(C(CH3)(NCH3))(CH3)* + H*", "face": "Ni(111)", "about": "Part of a network of reactions for the thermal atomic layer deposition of Ni on itself. The slab was cut from the crystal at rev-vdW-DF2's lattice (a = 3.497 Å), and is 6.1 Å thick, with its lowest 50% of atoms held. It's a magnet in rev-vdW-DF2, with up to 0.7 μB on an atom, and the learned potentials that proposed its structures take no spin. In rev-vdW-DF2's tests of this slab with Cl, CO and an adatom, a finer k-mesh than the energies' moved an energy of adsorption by up to 0.01 eV (0.8%), a wider cell (where the site was the same) by 0.007 eV (0.4%), and more held layers by 0.01 eV (0.6%), where the percentages are of those energies' mean size. r²SCAN+rVV10 makes the clean slab a stronger magnet than rev-vdW-DF2 does (0.81 μB an atom against 0.65), and can stand apart on it: counted from CH₄ and H₂, it puts a C atom 0.48 eV higher, against at most 0.13 on the pure metals without spin.", "method": "Plane-wave PAW DFT in our DFT code. rev-vdW-DF2 made the structures and vibrations, from starts that learned potentials proposed, and r²SCAN+rVV10, optB88-vdW and RPBE are single points on those structures. optB88-vdW is close kin to rev-vdW-DF2, so their agreement shows little, and RPBE has no dispersion, so it binds large fragments too weakly. A star marks what is adsorbed. Each fragment is alone in its cell on a clean face, where a film that grows is crowded and rough. Energies are electronic, with no zero-point energy unless they say so. The slab is Ni64, with its lowest 32 atoms held, in a cell of 0.85 nm² by 25 Å, with a dipole correction. Its k-mesh is 2×2 shifted for structures and 3×3 shifted for energies, which are extrapolated from a Gaussian smearing of 0.2 eV. Each energy had a search for lower electronic states. rev-vdW-DF2's also tested for a magnet, and the other methods have spin only where it found one. Wavenumbers are with the slab held still, so by the reduced mass the stretch of a bond to one of its atoms is too low, by up to about half where that atom is much the lighter. Reactants and products are each at their lowest found, and apart, from runs that aren't among those timed here. Atoms count as bonded within 1.22 times the sum of their covalent radii plus 0.1 Å, and hollows of different stacking aren't told apart.", "search": "The learned potential PET-MAD began 18 scans and 40 guesses with the bonds half made, and refined the lowest, which it also tried at 24 other places. Another learned potential climbed from 32 copies of the lowest tops. DFT tried 4 of the lowest paths, and a lower one may exist. Moves between sites and conformers are taken to be faster than the step. One calculator jumped between all these structures, which is the likely cause of any warning on its trajectory's energy.", "known_errors": ["Against 15 barriers of small molecules on Ru, Rh, Ir and NiAl, derived from measurements (three are those of functionals that match molecular beams, one of them RPBE), the mean absolute error was 0.41 eV (46% of the mean size) in rev-vdW-DF2, 0.50 (55%) in r²SCAN+rVV10, 0.35 (39%) in optB88-vdW and 0.16 (18%) in RPBE. On average rev-vdW-DF2 put the 7 from the gas 0.56 eV (77%) too low, the 5 splittings on the surface 0.29 eV (31%) too low and the 3 recombinations 0.28 eV (22%) too high. In rev-vdW-DF2, 29 differences between them of over 0.2 eV (0.87 on average) were 58% off, and 86% had the right sign. So rev-vdW-DF2 missed our pass mark (0.2 eV and 25%, with differences under 50% off and 85% right in sign). RPBE met it. Trends between faces are barely tested. No measured case had a halogen, a precursor or a large ligand, or was on Mo or a silicide.", "A random 162 steps were searched again on PET-MAD alone, about three times as hard and from another seed. In rev-vdW-DF2 its top was over 0.1 eV lower (about 14% of a typical barrier) in 24, and that much higher in 11. Only 10 of the lower ones were converged saddles that lead to the products, and those were at most 0.5 eV lower.", "As a test of the program alone, VASP made r²SCAN+rVV10 single points on the same structures for 1099 steps of smaller fragments without spin. Its barriers differed from our DFT code's by a mean 0.004 eV (0.6% of their mean size), and by at most 0.03."], "outcome": "The top is a saddle that was converged on DFT's forces, with a negative curvature along its mode. DFT relaxations from its two sides gave the structures before and after it. Those could stop at 0.05 eV/Å, so either may be a shelf and no true minimum.", "top_above_the_reactants_eV": {"rev-vdW-DF2": 0.06, "r²SCAN+rVV10": 0.11, "optB88-vdW": 0.15, "RPBE": 0.46, "range": "0.40 eV, 205% of their mean size (0.09 eV without RPBE)"}, "reaction_energy_eV": {"rev-vdW-DF2": -0.26, "r²SCAN+rVV10": -0.2, "optB88-vdW": -0.24, "RPBE": -0.24, "range": "0.06 eV, 26% of their mean size (0.06 eV without RPBE)", "signs": "agree"}, "rates": {"about": "By transition-state theory, at kT/h over the highest in free energy of the top and the two sides, with no tunnelling, diffusion or count of equivalent paths. Where two fragments meet, a constant is per site, and is to be multiplied by both coverages. The adsorbate's atoms vibrate harmonically on a rigid slab, with imaginary modes and those under 50 cm⁻¹ raised to that, which understates the entropy of what is loosely bound.", "°C": [200, 300, 400], "forward": {"rev-vdW-DF2_zero_point_change_to_the_top_eV": -0.1, "rev-vdW-DF2_prefactor_over_the_top_at_300_°C_per_s": "1.7e+12", "log10_rate_constant_per_s": {"rev-vdW-DF2": [12.6, 12.6, 12.6], "r²SCAN+rVV10": [12.1, 12.2, 12.2], "optB88-vdW": [11.7, 11.8, 11.9], "RPBE": [8.4, 9.1, 9.6], "range": [4.2, 3.5, 3.0], "range_without_RPBE": [0.9, 0.8, 0.7]}}, "backward": {"rev-vdW-DF2_zero_point_change_to_the_top_eV": -0.08, "rev-vdW-DF2_prefactor_over_the_top_at_300_°C_per_s": "1.5e+12", "log10_rate_constant_per_s": {"rev-vdW-DF2": [9.5, 10.0, 10.4], "r²SCAN+rVV10": [9.6, 10.1, 10.5], "optB88-vdW": [8.7, 9.4, 9.9], "RPBE": [5.5, 6.7, 7.6], "range": [4.1, 3.4, 2.9], "range_without_RPBE": [0.9, 0.7, 0.6]}}}, "in_rev-vdW-DF2": {"apart": {"SiH2N(C(CH3)(NCH3))(CH3)*": "N to 1 Ni (×2); Si to 3 Ni; H to 1 Ni", "SiHN(C(CH3)(NCH3))(CH3)*": "N to 1 Ni (×2); Si to 3 Ni", "H*": "H to 3 Ni"}, "along_the_path": {"before": {"eV_against_the_top_on_the_structures_mesh": -0.04, "parting_Si16–H18_Å": 1.7, "bonded": "N to 2 Ni; C to 1 Ni; N to 1 Ni; Si to 3 Ni; H to 1 Ni"}, "top": {"eV_against_the_top_on_the_structures_mesh": 0.0, "parting_Si16–H18_Å": 2.01, "bonded": "N to 2 Ni; C to 1 Ni; N to 1 Ni; Si to 3 Ni; H to 1 Ni"}, "after": {"eV_against_the_top_on_the_structures_mesh": -0.25, "parting_Si16–H18_Å": 2.88, "bonded": "N to 2 Ni; C to 1 Ni; N to 1 Ni; Si to 3 Ni; H to 3 Ni"}}, "at_the_top": {"bonds_to_the_slab_Å": {"N5–Ni(s)": [1.93, 2.0], "C6–Ni(s)": [1.95], "N11–Ni(s)": [2.04], "Si16–Ni(s)": [2.17, 2.23, 2.38], "H18–Ni(s)": [1.52]}, "own_bonds_Å": {"C1–N5": 1.48, "N5–C6": 1.44, "C6–C7": 1.52, "C6–N11": 1.48, "N11–C12": 1.48, "N11–Si16": 1.83, "Si16–H17": 1.5}, "bader_charge_e": -0.1, "bader_charges_e": {"C1": 0.3, "N5": -0.98, "C6": 0.51, "C7": 0.02, "N11": -1.3, "C12": 0.29, "Si16": 1.78}, "work_function_eV": {"clean": 5.33, "with_it": 3.96}, "d_band_centre_of_the_bonded_atoms_when_clean_eV": -1.46, "moment_of_the_cell_μB": {"clean": 41.45, "with_it": 39.38}, "largest_move_of_a_slab_atom_Å": 0.16, "wavenumbers_cm-1": "549i 110 122 136 167 192 204 240 243 254 259 277 282 298 312 342 376 434 483 529 581 677 717 766 841 978 999 1017 1062 1068 1088 1099 1151 1162 1341 1378 1383 1406 1413 1418 1428 1429 1445 1723 2069 2895 2903 2907 2970 2979 2981 2986 3001 3023", "structure_Å": "C1 0.00 0.00 2.75; H2 0.33 0.70 3.53; H3 -0.72 -0.71 3.18; H4 0.87 -0.56 2.39; N5 -0.59 0.74 1.61; C6 -1.70 1.62 1.87; C7 -2.67 1.16 2.95; H8 -2.22 1.26 3.96; H9 -3.59 1.76 2.92; H10 -2.95 0.11 2.79; N11 -1.31 3.04 2.02; C12 -0.24 3.32 3.00; H13 0.70 2.82 2.71; H14 -0.54 3.00 4.01; H15 -0.04 4.41 3.01; Si16 -2.54 4.37 1.74; H17 -2.86 4.87 3.11; H18 -4.23 3.34 1.37; Ni(s) -1.04 -0.54 0.15; Ni(s) 0.31 1.48 0.06; Ni(s) -2.35 1.52 0.04; Ni(s) -0.98 3.62 0.09; Ni(s) -3.63 3.64 0.01; Ni(s) -2.25 5.80 0.06"}}, "run_times": ["a search for a fragment's poses with the learned potential PET-MAD (82 atoms): 1,000 s on 16 vCPUs (Intel Xeon).", "a search for a step's saddles with the learned potential PET-MAD (82 atoms): 901 s on 16 vCPUs (Intel Xeon).", "rev-vdW-DF2 search for a saddle and its ends in our DFT code, with the learned potential PET-MAD choosing the steps, 2 runs (82 atoms): 624 to 987 s each on 16 vCPUs (Intel Xeon).", "rev-vdW-DF2 relaxation of a slab in our DFT code (64 atoms): 78 s on 16 vCPUs (AMD EPYC).", "rev-vdW-DF2 single point on a slab in our DFT code, with a search for lower electronic states, 3 runs (64 to 82 atoms): 123 to 284 s each on 16 vCPUs (AMD EPYC, Intel Xeon).", "r²SCAN+rVV10 single point on a slab in our DFT code, with a search for lower electronic states, 2 runs (64 to 82 atoms): 774 to 859 s each on 16 vCPUs (AMD EPYC).", "optB88-vdW single point on a slab in our DFT code, with a search for lower electronic states, 2 runs (64 to 82 atoms): 463 to 570 s each on 16 vCPUs (Intel Xeon).", "RPBE single point on a slab in our DFT code, with a search for lower electronic states, 2 runs (64 to 82 atoms): 127 to 187 s each on 16 vCPUs (AMD EPYC, Intel Xeon).", "searches for saddles and their ends with a learned potential, and not DFT (82 atoms): 22 s on one shared H100.", "rev-vdW-DF2 force constants of an adsorbate by finite differences in our DFT code, 3 runs (82 atoms): 979 to 2,474 s each on 16 vCPUs (AMD EPYC, Intel Xeon)."]}